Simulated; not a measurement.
{"formula": "La3LuCu2O8", "space_group": "P4mm", "property": "orbital make-up of the electronic states", "method": {"name": "r²SCAN+U (U = 3 eV on Cu), with Löwdin's projections of the states", "program": "our DFT code", "known_error": "In our tests on eleven compounds of Cr to Ni, VASP's U, which acts on other orbitals than our DFT code's, gave the d states 1 to 9 points more of the valence edge, in one made the lowest empty state another band's, and moved the d states' centre up by up to 0.4 eV and the anion's p down by up to 0.6 in the five where those were compared, while another choice of orbitals often changes a share by 10 to 60% of itself."}, "notes": ["Our DFT code projects the states on free atoms' orbitals, made orthogonal by Löwdin's method, and our own script averages over energy, so counts and shares are approximate.", "A shell's centre is the mean energy of the middle 80% of its filled states, over all its element's atoms, and its marks are the means around their 10% and 90% points. Its count includes its share of the bonds, so a formally empty shell has one too.", "What a shell has below the lowest energy that is counted, as in the 2s bands of N, O and F, is left out, so its count can be short.", "Energies are from the valence-band top, and states are counted down to −12 eV. A shell may have gaps between its marks, so its centre is a mean and needn't be a level. Weight in a distant band can pull a mark far out, and the centre too.", "The U lowers the filled states of the shell that it acts on and raises the empty ones, so these figures depend on its size.", "The shares of the highest filled and the lowest empty state are means over any states that are degenerate with them. Those within 0.3 eV can differ, since a flatter band nearby can outweigh that state.", "The rest of the states lies in shells that aren't named, such as most elements' outer s, or in no orbital, as between the atoms. Most metals' empty p shells aren't projected on, so their neighbours' counts and shares take in part of that weight.", "The d shells of La and Lu are wide enough to take in part of the neighbours' states, so their weight in the filled states can be too high.", "The f shell of La is empty in the free atom, so its count is mixed in from other states, and its weight in the filled states depends much on the projection.", "r²SCAN puts Lu's filled 4f levels too high, so their centre is too shallow.", "These states are calculated without spin–orbit coupling, which would split Lu 4f.", "The remaining notes are on the crystal's structure and ground state.", "In our tests on ten oxides and oxychlorides of divalent Cu, the gap in r²SCAN with a U missed measured ones by 0.4 eV on average, and was from 1.0 too narrow to 0.4 too wide.", "r²SCAN+U can choose the wrong magnetic order, or give one to a crystal that really has none."], "caution": "The crystal's structure or ground state is in some doubt; see the notes after the results.", "values": {"filled_shells": {"La 5d": {"electrons_per_atom": 1.2, "centre_eV": -2.28, "lower_mark_eV": -4.0, "upper_mark_eV": -1.0}, "La 4f": {"electrons_per_atom": 0.2, "centre_eV": -1.23, "lower_mark_eV": -2.8, "upper_mark_eV": -0.4}, "Lu 5d": {"electrons_per_atom": 1.2, "centre_eV": -2.39, "lower_mark_eV": -4.1, "upper_mark_eV": -1.0}, "Lu 4f": {"electrons_per_atom": 14.0, "centre_eV": -2.23, "lower_mark_eV": -2.5, "upper_mark_eV": -1.8}, "Cu 3d": {"electrons_per_atom": 9.2, "centre_eV": -3.92, "lower_mark_eV": -5.4, "upper_mark_eV": -1.8}, "O 2p": {"electrons_per_atom": 4.9, "centre_eV": -1.88, "lower_mark_eV": -4.4, "upper_mark_eV": -0.5}}, "shares_within_0.3_eV_of_the_valence_band_top_percent": {"O 2p": 86, "Cu 3d": 5, "Lu 4f": 2, "La 4f": 2, "La 5d": 1, "the rest": 4}, "shares_within_0.3_eV_of_the_conduction_band_bottom_percent": {"Cu 3d": 65, "O 2p": 17, "La 5d": 1, "the rest": 16}, "shares_of_the_highest_filled_state_percent": {"O 2p": 80, "Cu 3d": 17, "the rest": 3}, "shares_of_the_lowest_empty_state_percent": {"Cu 3d": 68, "O 2p": 12, "La 5d": 1, "La 4f": 1, "the rest": 18}}, "structure": {"cell": {"a": 3.946, "c": 12.315}, "sites": [["La", "1a", 0, 0, 0], ["La", "1a", 0, 0, 0.3051], ["La", "1b", 0.5, 0.5, 0.5159], ["Lu", "1b", 0.5, 0.5, 0.8068], ["Cu", "1a", 0, 0, 0.6723], ["Cu", "1b", 0.5, 0.5, 0.1521], ["O", "2c", 0.5, 0, 0.1515], ["O", "2c", 0.5, 0, 0.4098], ["O", "2c", 0.5, 0, 0.6684], ["O", "2c", 0.5, 0, 0.8938]], "relaxed_in": "r²SCAN+U (U = 3 eV on Cu)", "starting_structure": "a guess, made by putting other elements into another crystal's structure, and relaxing or resizing it with learned potentials"}, "ground_state": {"method": "r²SCAN+U", "program": "our DFT code", "energy_above_hull_meV_per_atom": 37, "magnetic_order": "antiferromagnetic"}, "notes_on_the_results": {"notes": ["The remaining notes are on the crystal's structure and ground state.", "The electrons with a U may settle in several states, and this is the lowest that a search found in this cell."]}, "run_times": {"this_property": ["Our DFT code, r²SCAN+U single point with density of states (28 atoms, 108 k-points, 500-point k-mesh for the density of states, spin-polarised): 10 min on 16 vCPUs (Intel Xeon)."]}}